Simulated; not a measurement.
{"formula": "NaBi3O4At2", "space_group": "Amm2", "property": "refractive index and optical absorption", "method": {"name": "r²SCAN with spin–orbit coupling, by independent particles, with the shift that would give HSE06's gap without the coupling, and without excitons, local fields or phonons", "program": "dft", "known_error": "In our tests it missed 15 measured gaps of compounds of Tl, Pb or Bi by 0.4 eV on average, mostly too low, and eight refractive indices were 4% too high."}, "notes": ["Each transition is smeared by 0.1 eV, which limits how well an onset is placed.", "The remaining notes are on the crystal's structure and ground state.", "Nearly all the compounds of At from which the hull is built are copies of like elements' compounds, so a missing competing phase is likelier than usual.", "Spin–orbit coupling, left out unless a result names it, is strong in At. In our r²SCAN tests it raised four astatides' formation energies by 0.2 eV per At atom, lowered KAtF₄'s by as much, and narrowed the astatides' gaps by up to 0.9 eV.", "The ground state's two gaps alone don't show whether spin–orbit coupling has inverted the bands.", "The gap in r²SCAN is typically 20 to 30% too narrow, by our tests.", "With spin–orbit coupling a gap in r²SCAN is usually too narrow, unless the bands are inverted, so it needn't be nearer the real one than the gap without."], "caution": "Some of these results are doubtful; see the notes after them.", "structure": {"cell": {"a": 5.697, "b": 5.716, "c": 13.752}, "sites": [["Na", "2a", 0, 0, 0], ["Bi", "2a", 0, 0, 0.3399], ["Bi", "2b", 0.5, 0, 0.4981], ["Bi", "2b", 0.5, 0, 0.8413], ["O", "8f", 0.2595, 0.2392, 0.4169], ["At", "2a", 0, 0, 0.6777], ["At", "2b", 0.5, 0, 0.1642]], "relaxed_in": "r²SCAN", "starting_structure": "a guess, made by putting other elements into another crystal's structure, with its cell estimated from like compounds, by learned potentials and a fit to DFT's volumes"}, "values": {"refractive_index_at_long_wavelengths": 2.79, "electronic_permittivity": 7.79, "refractive_index_at_589_nm": 2.95, "refractive_index_at_589_nm_by_polarisation": {"along a": 2.98, "along b": 3.0, "along c": 2.87}, "birefringence_at_long_wavelengths": 0.328, "birefringence_at_589_nm": 0.137, "abbe_number": null, "onset_of_direct_absorption_at_1_per_μm_eV": 1.08, "onset_above_band_gap_eV": 0.07, "onset_of_direct_absorption_at_10_per_μm_eV": 2.15, "direct_absorption_at_589_nm_per_μm": 9.2, "efficiency_of_an_ideal_solar_cell_0.5_μm_thick_by_direct_absorption_percent": 29.1}, "ground_state": {"method": "r²SCAN", "program": "dft", "energy_above_hull_meV_per_atom": 0, "magnetic_order": "none"}, "notes_on_the_results": {"notes": ["Every transition is moved up by 0.36 eV, which without the coupling would make the least direct gap 2.33 eV, as in HSE06. The coupling narrows r²SCAN's least direct gap by 1.24 eV, to 0.72 eV, which the shift makes 1.08 eV. It narrows r²SCAN's band gap by 0.79 eV, and the same change turns the 1.81 eV in HSE06 into 1.01 eV.", "Some polarisation reaches 1 per μm at 1.08 eV, and at 1.51 eV all of them do, a spread of 0.42 eV. By axis, it is first reached at 1.08 eV along a, 1.08 eV along b and 1.51 eV along c.", "Up to 8 eV, the mean ε₂, smoothed by 0.1 eV, has a peak of 7.5 at 4.1 eV.", "Light of 589 nm lies above the direct gap, so the index there is the real part of a complex one, which we haven't tested and which can change fast with the wavelength. The mean index rises by 0.0221 from 656 to 486 nm, for an Abbe number of 88.0, which doesn't count, since the crystal absorbs at or near those wavelengths.", "Sunlight (AM1.5G) offers 47.5 mA/cm² above the band gap of 1.01 eV, of which a film 500 nm thick on a mirror, with no reflection at its front, absorbs 43.8 by direct transitions. With only the radiative loss of a perfect absorber with that gap, a film's efficiency would be 29.1%.", "Without the coupling, by the same functional and shift, absorption would reach 1 per μm at 2.33 eV, which is 0.52 eV above its band gap of 1.81 eV; the spread between polarisations would be 0.49 eV; the index at 589 nm would be 2.80; a film's efficiency would be 11.3%."]}, "run_times": {"this_property": ["r²SCAN single point, 2 runs (10 atoms): 7 s (48 k-points) and 16 s (200 k-points) on 4 vCPUs (AMD EPYC).", "HSE06 single point with band energies (10 atoms, 90 k-points, bands at 3 k-points): 27 s on 16 vCPUs (AMD EPYC).", "r²SCAN+SOC single point with band energies (10 atoms, 48 k-points, with a search for the band edges over many further k-points): 5.8 min on 16 vCPUs (Intel Xeon).", "r²SCAN+SOC single point with independent-particle optics (10 atoms, 162 k-points, 4,374-point k-mesh for the optics, 86 empty bands): 49 min on 32 vCPUs (Intel Xeon).", "r²SCAN single point with independent-particle optics (10 atoms, 162 k-points, 4,374-point k-mesh for the optics, 43 empty bands): 8.2 min on 16 vCPUs (Intel Xeon).", "r²SCAN single point with independent-particle optics (10 atoms, 72 k-points, 43 empty bands, k·p interpolation between the k-points): 3.0 min on 4 vCPUs (AMD EPYC).", "Together these used 30 vCPU-hours."]}}